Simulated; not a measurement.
{"formula": "Hf10Ga3Sb3", "space_group": "P-62m", "property": "orbital make-up of the electronic states", "method": {"name": "r²SCAN, with Löwdin's projections of the states", "program": "our DFT code", "known_error": "In our tests on 61 crystals, our DFT code and VASP agreed within 0.05 eV on a centre and 1 point on a share nine times in ten, but another choice of orbitals often changes a share by 10 to 60% of itself, and typically moves a centre by 0.1 eV, or by 0.3 for an early metal's d and 0.7 for a metal's p."}, "notes": ["Our DFT code projects the states on free atoms' orbitals, made orthogonal by Löwdin's method, and our own script averages over energy, so counts and shares are approximate.", "A shell's centre is the mean energy of the middle 80% of its filled states, over all its element's atoms, and its marks are the means around their 10% and 90% points. Its count includes its share of the bonds, so a formally empty shell has one too.", "Energies are from the Fermi level, and states are counted down to −17 eV. A shell may have gaps between its marks, so its centre is a mean and needn't be a level. Weight in a distant band can pull a mark far out, and the centre too.", "Densities of states are of both spins, and are converged to about 5%, except beside narrow peaks and in dips. Those at the Fermi level are averaged over about 0.1 eV, so beside a steep edge they take in its tail.", "The rest of the states lies in shells that aren't named, such as most elements' outer s, or in no orbital, as between the atoms. Most metals' empty p shells aren't projected on, so their neighbours' counts and shares take in part of that weight.", "These states are calculated without spin–orbit coupling, which would split Hf 5d and Sb 5p."], "structure": {"cell": {"a": 8.2, "c": 5.622}, "sites": [["Hf", "3f", 0.2513, 0, 0], ["Hf", "3g", 0.7572, 0, 0.5], ["Hf", "4h", "1/3", "2/3", 0.2428], ["Ga", "3f", 0.6124, 0, 0], ["Sb", "3g", 0.3969, 0, 0.5]], "relaxed_in": "r²SCAN", "starting_structure": "a calculated one, made by putting other elements into a structure from the Materials Project or the Crystallography Open Database and relaxing it with the learned potential PET-OMat"}, "values": {"filled_shells": {"Hf 5d": {"electrons_per_atom": 3.1, "centre_eV": -2.12, "lower_mark_eV": -6.1, "upper_mark_eV": -0.5}, "Ga 4s": {"electrons_per_atom": 1.1, "centre_eV": -6.87, "lower_mark_eV": -8.1, "upper_mark_eV": -3.8}, "Ga 4p": {"electrons_per_atom": 2.6, "centre_eV": -2.54, "lower_mark_eV": -6.0, "upper_mark_eV": -1.1}, "Sb 5s": {"electrons_per_atom": 1.3, "centre_eV": -10.88, "lower_mark_eV": -11.7, "upper_mark_eV": -7.4}, "Sb 5p": {"electrons_per_atom": 3.5, "centre_eV": -4.24, "lower_mark_eV": -6.4, "upper_mark_eV": -2.0}}, "states_at_the_fermi_level_per_eV_per_atom": 0.44, "mean_states_per_eV_per_atom_in_ranges_from_the_fermi_level": {"−1.5 to 0 eV": 0.69, "−0.3 to 0 eV": 0.43, "0 to 0.3 eV": 0.53, "0 to 1.5 eV": 0.61}, "shares_at_the_fermi_level_percent": {"Hf 5d": 86, "Ga 4p": 4, "Sb 5p": 3, "the rest": 6}, "states_at_the_fermi_level_per_eV_per_atom_of_its_element": {"Hf 5d": 0.6, "Ga 4s": 0.008, "Ga 4p": 0.095, "Sb 5s": 0.007, "Sb 5p": 0.069}}, "ground_state": {"method": "r²SCAN", "program": "our DFT code", "energy_above_hull_meV_per_atom": 34, "magnetic_order": "none"}, "notes_on_the_results": {"notes": ["Within 1.5 eV of the Fermi level the density of states, per eV and atom and averaged over about 0.1 eV, is highest (1.11) at +0.65 eV. It stays above half of that from +0.28 to +0.83 eV. Within 1.5 eV of the Fermi level it is lowest (0.30) at +1.15 eV."]}, "run_times": {"this_property": ["Our DFT code, r²SCAN single point with density of states (16 atoms, 175 k-points, 1,200-point k-mesh for the density of states): 1.9 min on 16 vCPUs (Intel Xeon)."]}}